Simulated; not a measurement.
{"formula": "Rb3Cu2Cl7", "space_group": "Ccce", "property": "orbital make-up of the electronic states", "method": {"name": "r²SCAN+U+rVV10 (U = 3 eV on Cu), with Löwdin's projections of the states", "program": "our DFT code", "known_error": "In our tests on eleven compounds of Cr to Ni, VASP's U, which acts on other orbitals than our DFT code's, gave the d states 1 to 9 points more of the valence edge, in one made the lowest empty state another band's, and moved the d states' centre up by up to 0.4 eV and the anion's p down by up to 0.6 in the five where those were compared, while another choice of orbitals often changes a share by 10 to 60% of itself."}, "notes": ["Our DFT code projects the states on free atoms' orbitals, made orthogonal by Löwdin's method, and our own script averages over energy, so counts and shares are approximate.", "A shell's centre is the mean energy of the middle 80% of its filled states, over all its element's atoms, and its marks are the means around their 10% and 90% points. Its count includes its share of the bonds, so a formally empty shell has one too.", "Energies are from the valence-band top, and states are counted down to −12 eV, or −17 for Rb 4p and Cl 3p. A shell may have gaps between its marks, so its centre is a mean and needn't be a level. Weight in a distant band can pull a mark far out, and the centre too.", "The U lowers the filled states of the shell that it acts on and raises the empty ones, so these figures depend on its size.", "The shares of the highest filled and the lowest empty state are means over any states that are degenerate with them. Those within 0.3 eV can differ, since a flatter band nearby can outweigh that state.", "The rest of the states lies in shells that aren't named, such as most elements' outer s, or in no orbital, as between the atoms. Most metals' empty p shells aren't projected on, so their neighbours' counts and shares take in part of that weight.", "These states are calculated without spin–orbit coupling, which would split Rb 4p.", "The remaining notes are on the crystal's structure and ground state.", "In our tests on five chlorides and bromides, the gap in r²SCAN with a U was up to 1.5 eV too narrow.", "r²SCAN+U+rVV10 can choose the wrong magnetic order, or give one to a crystal that really has none."], "caution": "The crystal's structure or ground state is in some doubt; see the notes after the results.", "structure": {"origin_choice": 2, "cell": {"a": 7.083, "b": 24.897, "c": 7.083}, "sites": [["Rb", "4a", 0, 0.25, 0.25], ["Rb", "8f", 0, 0.0705, 0.25], ["Cu", "8f", 0, 0.6539, 0.25], ["Cl", "4b", 0, 0.25, 0.75], ["Cl", "8f", 0, 0.56, 0.25], ["Cl", "16i", 0.2243, 0.1569, 0.5257]], "relaxed_in": "r²SCAN+U+rVV10 (U = 3 eV on Cu)", "starting_structure": "a measured one from the Crystallography Open Database"}, "values": {"filled_shells": {"Rb 4p": {"electrons_per_atom": 6.0, "centre_eV": -9.04, "lower_mark_eV": -9.2, "upper_mark_eV": -8.8}, "Cu 3d": {"electrons_per_atom": 9.4, "centre_eV": -3.42, "lower_mark_eV": -4.7, "upper_mark_eV": -1.5}, "Cl 3p": {"electrons_per_atom": 5.6, "centre_eV": -1.84, "lower_mark_eV": -4.0, "upper_mark_eV": -0.7}}, "shares_within_0.3_eV_of_the_valence_band_top_percent": {"Cl 3p": 77, "Cu 3d": 20, "the rest": 3}, "shares_within_0.3_eV_of_the_conduction_band_bottom_percent": {"Cu 3d": 50, "Cl 3p": 46, "the rest": 4}, "shares_of_the_highest_filled_state_percent": {"Cl 3p": 75, "Cu 3d": 22, "the rest": 3}, "shares_of_the_lowest_empty_state_percent": {"Cu 3d": 51, "Cl 3p": 44, "the rest": 4}}, "ground_state": {"method": "r²SCAN+U+rVV10", "program": "our DFT code", "energy_above_hull_meV_per_atom": 0, "magnetic_order": "antiferromagnetic"}, "notes_on_the_results": {"notes": ["The highest energy at which Rb 4p holds most of the states is −8.76 eV, and the next band begins 3.25 eV above that.", "The remaining notes are on the crystal's structure and ground state.", "The electrons with a U may settle in several states, and this is the lowest that a search found in this cell."]}, "run_times": {"this_property": ["Our DFT code, r²SCAN+U+rVV10 single point with density of states (24 atoms, 4×4×4 k-mesh, 8×8×8 k-mesh for the density of states, spin-polarised): 9.1 min on 16 vCPUs (AMD EPYC)."]}}